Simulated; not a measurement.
{"formula": "RbNaCu2F6", "space_group": "P4/mmm", "property": "relaxed structure and formation energy", "method": {"name": "r²SCAN", "program": "dft", "known_error": "On oxides and halides in our tests, it missed measured formation enthalpies by 0.07 eV per atom and volumes by 1% on average. Its competing phases and elements may have used any of our builds. Put on one zero, their energies agreed within 0.13 meV per atom in nine of ten, but about one magnetic run in fifty ended in another state."}, "notes": ["A learned potential took the relaxation's first steps, and DFT finished it. No distortion of lower symmetry was looked for, except any that an order of spins or orbitals brings, so the crystal may be unstable against one.", "The hull is built from a list of measured and predicted phases of these elements, in the same method. Most of those were relaxed by a learned potential and then loosely by DFT, which in a few left the potential's cell as it was.", "In our tests the cohesive energies of 22 transition metals missed by 0.4 eV per atom on average, and a compound carries its elements' errors in proportion.", "The states at the Fermi level are averaged over about 0.1 eV.", "A label such as F1 counts that element's sites, in the structure's order.", "The formation energy is relative to bcc Rb, bcc Na, fcc Cu and F₂ molecules.", "Our list of phases has no other structure of this formula, so none was compared.", "Without a U, r²SCAN can turn an insulating oxide or halide with moments into a metal.", "r²SCAN can give a metal moments that are too large, or that the real one lacks, and can choose the wrong order."], "caution": "Some of these results are doubtful; see the notes after them.", "values": {"formation_energy_eV_per_atom": -2.291, "energy_above_hull_meV_per_atom": 57, "cohesive_energy_eV_per_atom": 3.78, "band_gap_eV": 0.0, "states_at_fermi_level_per_eV_per_atom": 0.19, "unenhanced_sommerfeld_coefficient_mJ_per_K2_per_mol_of_atoms": 0.45, "density_g_per_cm3": 4.53, "volume_Å3_per_atom": 12.82, "magnetic_order": "ferromagnetic", "kind_of_order_is_decided_in_this_method": true, "net_moment_μB_per_formula_unit": 2.0, "dimensions_of_bonding": 3, "is_polar": false, "nearest_neighbours_Å": {"Cu–F": 1.95, "Na–F": 2.74, "Rb–F": 2.83}, "neighbours": {"Rb": "12 F (4 at 2.83 and 8 at 2.92 Å) [RbF₁₂ cuboctahedron]", "Na": "12 F (8 at 2.74 and 4 at 2.83 Å) [NaF₁₂ cuboctahedron]", "Cu": "6 F (1 at 1.95, 4 at 2.00 and 1 at 2.04 Å) [CuF₆ octahedron]", "F1": "2 Cu at 2.04 Å (180° apart) and 4 Rb at 2.83 Å", "F2": "2 Cu at 1.95 Å (180° apart) and 4 Na at 2.83 Å", "F3": "2 Cu at 2.00 Å (176° apart), 2 Na at 2.74 Å and 2 Rb at 2.92 Å"}, "shortest_distances_of_other_pairs_Å": {"Na–Cu": 3.44, "Rb–Cu": 3.49, "Cu–Cu": 3.9, "Rb–Na": 3.99}, "lowest_mixture_of_other_formulas": [{"formula": "NaCuF3", "space_group": "P-1", "share_of_atoms": 0.5, "formation_energy_eV_per_atom": -2.317, "structure_is_from": "the Materials Project"}, {"formula": "RbCuF3", "space_group": "I4/mcm", "share_of_atoms": 0.5, "formation_energy_eV_per_atom": -2.38, "structure_is_from": "the Materials Project"}], "energy_above_that_mixture_meV_per_atom": 57}, "structure": {"cell": {"a": 4.007, "c": 7.983}, "sites": [["Rb", "1a", 0, 0, 0], ["Na", "1b", 0, 0, 0.5], ["Cu", "2h", 0.5, 0.5, 0.2559], ["F", "1c", 0.5, 0.5, 0], ["F", "1d", 0.5, 0.5, 0.5], ["F", "4i", 0, 0.5, 0.2655]], "relaxed_in": "r²SCAN", "before_relaxation": {"source": "a calculated one, made by putting other elements into a structure from the Materials Project or the Crystallography Open Database and relaxing it with the learned potential PET-OMat", "space_group": "P4/mmm", "cell": {"a": 4.065, "c": 8.109}, "sites": [["Rb", "1a", 0, 0, 0], ["Na", "1b", 0, 0, 0.5], ["Cu", "2h", 0.5, 0.5, 0.2562], ["F", "1c", 0.5, 0.5, 0], ["F", "1d", 0.5, 0.5, 0.5], ["F", "4i", 0, 0.5, 0.2659]]}}, "notes_on_the_results": {"notes": ["Through its 12 F, Na shares faces with 4 Na and 8 Cu, and corners with 4 Na. Through its 6 F, Cu shares faces with 4 Na, and corners with 6 Cu (Cu–F–Cu 176 to 180°). That count leaves out Rb.", "The Cu ions lie on a symmetry axis and, by a rough count from the net moment, may have their d level partly filled, and no run started from a Jahn–Teller distortion that alternates from ion to ion. So r²SCAN could have missed a gap that needs such a distortion, or an order of the orbitals or charges."]}, "run_times": {"relaxation_and_ground_state": ["r²SCAN single point, 17 runs: from 8 s (10 atoms, 150 k-points, light settings) to 55 s (10 atoms, 648 k-points, spin-polarised) on 4 vCPUs (Intel Xeon), summing to 6.5 min.", "r²SCAN single point (20 atoms, 324 k-points, spin-polarised): 17 s on 16 vCPUs (Intel Xeon).", "r²SCAN relaxation, 3 runs (spin-polarised): from 11 s (20 atoms, 324 k-points, 4 steps) to 17 s (10 atoms, 294 k-points, 6 steps) on 16 vCPUs, summing to 44 s.", "r²SCAN single point with band energies, 2 runs (10 atoms, 648 k-points, spin-polarised): 12 s (bands at 27 k-points) and 21 s (bands at 160 k-points) on 16 vCPUs (Intel Xeon).", "Together these used 51 vCPU-minutes."]}}